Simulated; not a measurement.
{"formula": "YTiO3", "space_group": "Pnma", "property": "a first look at the phonon spectrum and its stability", "method": {"name": "harmonic phonons in a learned potential, starting from the crystal as relaxed in r²SCAN+U (U = 1.4 eV on Ti)", "program": "the learned potential PET-OMat", "settings": {"potential": "PET-OMat"}, "run_in": "PET-OMat", "by_quantity": ["standard entropy: PET-OMat, harmonic, on a structure that the potential relaxed and DFT didn't, at 298 K", "heat capacity: PET-OMat, harmonic, at constant volume, on a structure that the potential relaxed and DFT didn't, at 298 K", "highest phonon at Γ without LO–TO splitting: PET-OMat, harmonic, on a structure that the potential relaxed and DFT didn't"], "in_general": "The potential, and not DFT, relaxes the crystal. Force constants come from moving each atom in a supercell. A potential has no electric fields or spins, so the LO–TO splitting is missing. In PET-MAD, 14 of 217 non-magnetic crystals known at room temperature have imaginary modes, and nine in ten of the stable ones' entropies lie within 8% of measured ones (CRC Handbook; Robie and Hemingway, 1995). The potential gives the forces, and no DFT is run. Our own scripts relax the crystal, and find the force constants and frequencies at the calculated wavevectors. phonopy interpolates, and the scripts sum over its modes."}, "notes": ["Dispersion: every mode's frequency in cm⁻¹ along three lines from Γ, in the reciprocal axes of the conventional cell, up to the wave that doubles the primitive cell. A point with * is interpolated."], "values": {"has_no_imaginary_phonon_by_a_learned_potential": true, "lowest_optical_phonon_at_Γ_(negative_if_imaginary)_by_a_learned_potential_in_cm⁻¹": 75, "highest_phonon_at_Γ_without_the_LO_shift_by_a_learned_potential_in_cm⁻¹": 507, "lowest_phonon_among_the_waves_that_double_the_cell_(negative_if_imaginary)_by_a_learned_potential_in_cm⁻¹": 67, "most_imaginary_phonon_(negative_or_0_if_there_is_none)_by_a_learned_potential_in_cm⁻¹": 0, "top_of_the_phonon_spectrum_by_a_learned_potential_in_cm⁻¹": 513, "mean_phonon_frequency_by_a_learned_potential_in_cm⁻¹": 306, "ratio_of_the_lowest_phonon_gap's_upper_edge_to_its_lower_(1_if_there_is_no_gap)_by_a_learned_potential": 1, "zero-point_energy_by_a_learned_potential_in_meV_per_atom": 56.9, "vibrational_entropy_at_298_K_by_a_learned_potential_in_J/(K·mol_of_atoms)": 20.7, "harmonic_heat_capacity_at_298_K_by_a_learned_potential_in_J/(K·mol_of_atoms)": 20.5}, "structure": {"cell": {"a": 5.725, "b": 7.613, "c": 5.332}, "sites": [["Y", "4c", 0.0749, 0.25, 0.4768], ["Ti", "4a", 0, 0, 0], ["O", "4c", 0.4553, 0.25, 0.625], ["O", "8d", 0.1894, 0.5585, 0.6903]], "relaxed_in": "r²SCAN+U (U = 1.4 eV on Ti)", "starting_structure": "a measured one from the Crystallography Open Database"}, "notes_on_the_results": {"notes": ["Harmonic phonons in the learned potential PET-OMat, which learned PBE, from moving each atom in a supercell at least 10 Å across. The potential itself relaxed the crystal, to 11.72 Å³ per atom, and every value here is for that structure, which DFT didn't relax. The potential has no electric fields, so a polar insulator's LO–TO splitting is missing, and the top of its spectrum may be too low. PET-OMat takes no spins as input, and learned mostly from parallel ones.", "Stability: no mode is imaginary at the wavevectors that were calculated, and the interpolation finds none between them, though it can miss a weak instability to a uniform strain.", "At Γ the optical modes are at 75, 121, 122, 124, 133, 134, 139, 145, 153, 158, 173, 178, 188, 207, 222, 235, 240, 255, 263, 272, 284, 290, 292, 296, 299, 306, 315, 317, 320, 323, 327, 333, 335, 337, 348, 370, 382, 388, 398, 414, 416, 424, 434, 440, 454, 458, 458, 462, 464, 474, 476, 487, 487, 493, 494, 505 and 507 cm⁻¹. The whole spectrum's top is 513 cm⁻¹.", "On the zone's boundary, where a wave doubles the cell, the lowest mode at each point is 67 cm⁻¹ at q = (0, 1/2, 0), 83 cm⁻¹ at q = (1/2, 1/2, 0), 84 cm⁻¹ at q = (0, 0, 1/2), 84 cm⁻¹ at q = (1/2, 0, 0), 87 cm⁻¹ at q = (1/2, 0, 1/2), 94 cm⁻¹ at q = (0, 1/2, 1/2) and 95 cm⁻¹ at q = (1/2, 1/2, 1/2). The softest has 55% of its kinetic energy on Y, 24% on O and 21% on Ti, and moves the atoms mostly along c. Here q is in the reciprocal axes of the conventional cell.", "The spectrum has no gap wider than 6 cm⁻¹.", "The mean frequency is 306 cm⁻¹. By element it is 153 for Y, 275 for Ti and 367 for O. At 298 K the root-mean-square displacement along one axis, averaged over all directions, is 0.079 Å for Y, 0.065 Å for Ti and 0.083 Å for O.", "The zero-point energy is 56.9 meV per atom, and the vibrational free energy, with it, is 29 meV per atom at 298 K, −63 at 600 K and −241 at 1000 K. At 298 K the entropy is 20.7 and the heat capacity at constant volume 20.5 J/(K·mol of atoms), which is 82% of 3R. These leave out anharmonicity, thermal expansion and any part of the electrons or spins.", "Along (ζ, 0, 0), ζ = 0: 0 (×3), 75, 121, 122, 124, 133, 134, 139, 145, 153, 158, 173, 178, 188, 207, 222, 235, 240, 255, 263, 272, 284, 290, 292, 296, 299, 306, 315, 317, 320, 323, 327, 333, 335, 337, 348, 370, 382, 388, 398, 414, 416, 424, 434, 440, 454, 458, 458, 462, 464, 474, 476, 487, 487, 493, 494, 505, 507; ζ = 1/4*: 50, 55, 82, 102, 109, 116, 122, 126, 130, 144, 145, 148, 164, 174, 189, 196, 209, 213, 242, 242, 261, 264, 267, 275, 284, 284, 291, 296, 304, 314, 315, 316, 328, 330, 335, 337, 346, 357, 366, 381, 386, 391, 408, 420, 424, 428, 436, 453, 455, 456, 460, 469, 473, 486, 490, 492, 493, 495, 497, 498; ζ = 1/2: 84 (×2), 90 (×2), 115 (×2), 124 (×2), 145 (×2), 149 (×2), 157 (×2), 209 (×2), 227 (×2), 243 (×2), 250 (×2), 272 (×2), 273 (×2), 294 (×2), 295 (×2), 321 (×2), 325 (×2), 335 (×2), 366 (×2), 370 (×2), 388 (×2), 405 (×2), 439 (×2), 440 (×2), 444 (×2), 474 (×2), 477 (×2), 485 (×2), 496 (×2), 499 (×2).", "Along (0, ζ, 0), ζ = 0: as above; ζ = 1/4*: 36, 42, 69, 80, 107, 116, 117, 128, 140, 142, 149, 157, 168, 170, 179, 181, 204, 229, 235, 237, 249, 258, 264, 283, 286, 290, 300, 302, 306, 315, 318, 325, 328, 332, 332, 341, 342, 349, 365, 370, 388, 408, 414, 416, 422, 435, 439, 443, 449, 455, 466, 469, 473, 475, 484, 493, 495, 496, 497, 509; ζ = 1/2: 67 (×2), 80 (×2), 105 (×2), 121 (×2), 142 (×2), 157 (×2), 164 (×2), 194 (×2), 200 (×2), 239 (×2), 258 (×2), 265 (×2), 283 (×2), 308 (×2), 313 (×2), 316 (×2), 331 (×2), 349 (×2), 350 (×2), 355 (×2), 402 (×2), 415 (×2), 423 (×2), 441 (×2), 447 (×2), 472 (×2), 476 (×2), 481 (×2), 498 (×2), 505 (×2).", "Along (0, 0, ζ), ζ = 0: as above; ζ = 1/4*: 44, 51, 86, 104, 107, 108, 122, 123, 132, 135, 145, 148, 175, 182, 186, 192, 204, 218, 233, 237, 250, 256, 278, 279, 280, 290, 299, 300, 308, 313, 318, 320, 326, 327, 335, 338, 342, 343, 368, 384, 388, 390, 414, 417, 423, 424, 436, 446, 456, 457, 460, 470, 478, 488, 491, 493, 493, 494, 501, 503; ζ = 1/2: 84 (×2), 94 (×2), 106 (×2), 114 (×2), 128 (×2), 162 (×2), 169 (×2), 218 (×2), 219 (×2), 229 (×2), 241 (×2), 274 (×2), 277 (×2), 296 (×2), 308 (×2), 314 (×2), 329 (×2), 339 (×2), 353 (×2), 366 (×2), 391 (×2), 413 (×2), 439 (×2), 440 (×2), 448 (×2), 451 (×2), 491 (×2), 491 (×2), 497 (×2), 502 (×2)."]}, "run_times": {"this_calculation": ["The learned potential PET-OMat, relaxation, and finite-displacement phonons in a supercell (160 atoms, 120 displacements): 55 s on 4 vCPUs (AMD EPYC).", "phonopy, phonon spectrum and thermal properties from given force constants (20 atoms): 2 s on 4 vCPUs (AMD EPYC).", "phonopy, phonon dispersion from given force constants (20 atoms): 2 s on 4 vCPUs (AMD EPYC).", "Together these used 3.9 vCPU-minutes."]}}